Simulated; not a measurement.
{"formula": "Ca3(PO4)2", "space_group": "R-3m", "property": "point defect", "of": {"defect": "Na on Ca's site", "site": ["Ca", "6c", 0, 0, 0.2032]}, "method": {"name": "r²SCAN supercell at one k-point, searched from several starting structures in PBEsol, corrected for its size, and set against HSE06's band edges", "program": "VASP 6.6.1, with our DFT code for the band edges and the permittivity, and pydefect 0.10.1 for the correction", "known_error": "Twenty-four acceptors' levels were 0.26 eV from measured ones on average, and mostly too deep, and localised holes were up to 0.8 eV too deep; formation energies were 0.5 eV off for Schottky and Frenkel pairs, nearly all in halides, and a like calculation of neutral oxygen vacancies was 0.8 eV off."}, "notes": ["Charges from +1 to −1 were calculated, in a supercell of 78 atoms whose images lie 10.1 Å apart. There, at one mean-value k-point, away from Γ, VASP relaxed eleven defect structures with PBEsol, and then, with r²SCAN, the best at each charge that the defect held. A relaxation stops, often at its first step in the second functional, once it is predicted to gain under 4 meV more in the first or 8 meV in the second, and that gain is counted. One that runs out of steps may have up to 50 meV left. The size correction (after Kumagai and Oba) uses a static permittivity of 9 to 35 by axis. Of two sites it is on the one that is lowest at a charge of −1, by 0.53 eV in PBEsol. Its other charges were started only there, and on another site its levels may differ.", "The remaining notes are on the crystal's structure and ground state.", "The measured crystal that matches it was made under high pressure, and may be only metastable at normal pressure.", "A real form can lie above another if it is made at high pressure or temperature. DFT can also misrank two forms, as r²SCAN puts rutile above anatase, and hcp Co above bcc.", "The gap in r²SCAN is typically 20 to 30% too narrow, by our tests."], "caution": "Some of these results are doubtful; see the notes after them.", "structure": {"cell": {"a": 5.245, "c": 18.638}, "sites": [["Ca", "3a", 0, 0, 0], ["Ca", "6c", 0, 0, 0.2032], ["P", "6c", 0, 0, 0.4051], ["O", "6c", 0, 0, 0.3233], ["O", "18h", 0.1602, 0.8398, 0.567]], "relaxed_in": "r²SCAN", "starting_structure": "a measured one from the Crystallography Open Database"}, "values": {"host_band_gap_eV": 7.48, "stable_charges": [0, -1], "further_charges_may_be_stable": true, "transition_levels": [{"charges": "0/-1", "above_valence_band_eV": 1.34, "below_conduction_band_eV": 6.15, "kind": "hole localised at the defect"}], "formation_energy_with_fermi_level_at_valence_band_top_eV": {"0": 1.22, "-1": 2.56}, "formation_energy_with_fermi_level_in_mid_gap_eV": -1.19, "growth_for_these_energies": {"favours_the_defect": "most", "chemical_potentials_from_elements_at_0_K_eV": {"Na": -3.04, "Ca": -6.47}, "in_equilibrium_with": ["O₂ gas at 1000 K and 1 bar", "solid Ca₂P₂O₇", "solid NaCaPO₄ from the Materials Project"]}, "unpaired_electrons": {"0": 1, "-1": 0}, "capture_of_a_carrier": {"charge_before": 0, "captures": "electron", "zero_phonon_line_eV": 6.15, "relaxation_energy_eV": 1.56, "mean_phonon_energy_meV": 77, "huang_rhys_factor": 20.2, "classical_barrier_to_nonradiative_capture_eV": 3.39, "emission_peak_if_radiative_eV": 4.59, "emission_width_at_300_K_eV": 0.86}}, "ground_state": {"method": "r²SCAN", "program": "our DFT code", "energy_above_hull_meV_per_atom": 15, "magnetic_order": "none"}, "notes_on_the_results": {"notes": ["Aligned by the mean electrostatic potential, HSE06's valence-band top lies 0.82 eV below r²SCAN's, and its conduction-band bottom 0.34 eV above r²SCAN's, whose gap is 6.32 eV with the supercell's settings. Unless it is said below, a deep level stays put while those edges move, so its depth changes by that edge's shift.", "At the level (0/−1) the hole is localised on a single O (one with 3 Ca, 1 Na and 1 P neighbours). Its energy is taken from the orbital that it empties, in the distorted cell with that orbital filled, since r²SCAN would spread it out, and moves with the valence-band top from r²SCAN to HSE06. It isn't known whether the defect can turn positive, since no starting structure put a second hole into the first one's distortion.", "At a charge of −1, it has 10 O at 2.23 to 2.75 Å, where Ca had 10 O at 2.24 to 2.68 Å. At a charge of 0 the defect has the localised hole. 71% of its orbital is on one O, with 17% on another O nearby. The first O's bond to P, of 1.51 Å, lengthens by 0.07 Å, its bond to Na, of 2.23 Å, lengthens by 0.07 Å, and its 3 bonds to Ca, of 2.93 to 2.98 Å, lengthen by between 0.09 and 0.31 Å.", "At a charge of 0 the defect can capture an electron from the conduction-band bottom, which frees 6.15 eV. The atoms then move, by 3.2 amu^½ Å in mass-weighted distance, and give 1.56 eV to phonons, so the emission peaks at 4.59 eV. Of that relaxation, 0.52 eV is the correction for the cell's size, mostly for the ions' polarisation beyond it. The motion and its forces are only those within the cell. By the forces that set off that motion, the phonons' mean energy is 77 meV, and so the Huang–Rhys factor is 20. That makes the band 0.82 eV wide at half its height in the cold, and 0.86 eV at 300 K. The two states' parabolas cross 3.4 eV up, which is the classical barrier to capture without light. Any error in HSE06's gap passes into these energies. Stiff modes rule the phonons' mean energy, so the Huang–Rhys factor is a lower bound. The electron is taken from its band's edge, though by this method it first traps itself in this crystal, by 0.55 eV, which would lower the zero-phonon line by as much. In our tests in GaN, this method's emission peaks were 0.15 to 0.9 eV too low.", "By this method a hole also traps itself in the perfect crystal, by 0.99 eV, so no more than the rest of its depth binds it to the defect.", "With the Fermi level at the valence-band top, the formation energy is 2.50 eV at a charge of +1. By these runs that charge is never stable, and in a larger cell the defect may not keep it.", "O₂ is taken as no richer than at 1000 K and 1 bar, and all else is at 0 K. With the Fermi level less than 4.93 eV below the conduction-band bottom its energy is below zero, so it would form until it had pushed the Fermi level back.", "Only the nearest neighbours are listed, so longer bonds may be left out. HSE06 often makes so wide a gap too narrow, by a few tenths of an eV or, in the widest, by over 2 eV, so levels may lie further from one edge or both than is given, and one just inside the true gap may be missed. The edges' error also passes into the formation energies of charged states, and of those with a shallow or localised carrier.", "The remaining notes are on the crystal's structure and ground state.", "The crystal lies 15 meV per atom above another structure of this formula, one from the Materials Project in space group R3."]}, "run_times": {"this_property": ["Our DFT code, r²SCAN single point (13 atoms, 108 k-points): 6 s on 4 vCPUs (Intel Xeon).", "Our DFT code, HSE06 single point with band energies (13 atoms, 36 k-points, bands at 1 k-point): 14 s on 16 vCPUs (AMD EPYC).", "Our DFT code, r²SCAN single point with band energies (13 atoms, 196 k-points, bands at 4 k-points): 7 s on 4 vCPUs (Intel Xeon).", "Our DFT code, r²SCAN DFPT Γ-point phonons, permittivity and Born charges with their ground state (13 atoms, 108 k-points, further k-points of its own for the field's response): 18 s on 16 vCPUs (AMD EPYC).", "pydefect, finite-size charge corrections, 19 runs: 2 to 3 s each on 4 vCPUs, summing to 43 s.", "Its runs, timed or not, include those on the perfect crystal, and any on an element, but not those behind its hull of competing phases."]}}